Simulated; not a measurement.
{"formula": "Ba2In2O5", "space_group": "C2/c", "property": "refractive index and optical absorption", "method": {"name": "r²SCAN by independent particles, moved to HSE06's gap, without excitons, local fields, phonons or spin–orbit coupling", "program": "dft", "known_error": "In our tests on 54 crystals with direct gaps over 1.2 eV, it missed the refractive index measured below the gap by 3% on average, while Abbe numbers were about a quarter too high, and absorption near the edge was often only half the measured."}, "notes": ["The onsets share the error of HSE06's gap. In our tests on 31 oxides and halides of Zn, Cd, Ga, In, Ge, Sn or Sb, HSE06's gap was nearly always narrower than the measured one, by 0.55 eV on average.", "The remaining notes are on the crystal's structure and ground state.", "The gap of an oxide of Zn, Cd, In or tetravalent Sn in r²SCAN is often half the real one."], "caution": "Some of these results are doubtful; see the notes after them.", "values": {"refractive_index_at_long_wavelengths": 2.02, "electronic_permittivity": 4.08, "refractive_index_at_589_nm": 2.11, "refractive_index_at_589_nm_by_polarisation": {"along b": 2.08, "at 49° from a": 2.1, "at 26° from c": 2.16}, "birefringence_at_long_wavelengths": 0.058, "birefringence_at_589_nm": 0.08, "abbe_number": null, "onset_of_direct_absorption_at_1_per_μm_eV": 2.61, "onset_above_band_gap_eV": 0.53, "onset_of_direct_absorption_at_10_per_μm_eV": 3.83, "direct_absorption_at_589_nm_per_μm": 0.013, "efficiency_of_an_ideal_solar_cell_0.5_μm_thick_by_direct_absorption_percent": 8.9}, "structure": {"cell": {"a": 10.415, "b": 5.986, "c": 10.404, "beta": 113.13}, "sites": [["Ba", "4c", 0.25, 0.25, 0], ["Ba", "4e", 0, 0.2306, 0.25], ["In", "8f", 0.1385, 0.2297, 0.6383], ["O", "4a", 0, 0, 0], ["O", "4d", 0.25, 0.25, 0.5], ["O", "4e", 0, 0.7479, 0.25], ["O", "8f", 0.2011, 0.445, 0.2052]], "relaxed_in": "r²SCAN", "starting_structure": "a calculated one from the Materials Project"}, "ground_state": {"method": "r²SCAN", "program": "dft", "energy_above_hull_meV_per_atom": 34, "magnetic_order": "none"}, "notes_on_the_results": {"notes": ["Every transition is moved up by 0.75 eV, which makes the least direct gap 2.07 eV, as in HSE06. That is also its band gap.", "The transition across r²SCAN's least direct gap, at Γ, is weak: its Kane energy 2|p|²/m is 0.02 eV, as a mean over polarisations. The first transition at that point whose mean Kane energy is 1 eV or more lies 0.51 eV higher.", "Direct absorption that is under 1 per μm, but can still matter in a thick piece, begins at the least direct gap of 2.07 eV.", "Some polarisation reaches 1 per μm at 2.57 eV, and at 2.67 eV all of them do, a spread of 0.10 eV. The first polarisation lies at 17° from a and the last at 55° from a, 72° apart.", "Up to 9 eV, the mean ε₂, smoothed, has a peak of 4.3 at 8.2 eV.", "Light of 589 nm lies above the direct gap, so the index there is the real part of a complex one, which we haven't tested and which can change fast with the wavelength. The mean index rises by 0.1259 from 656 to 486 nm, for an Abbe number of 8.8, which doesn't count, since the crystal absorbs at or near those wavelengths.", "Sunlight (AM1.5G) offers 13.1 mA/cm² above the band gap of 2.07 eV, of which a film 500 nm thick on a mirror, with no reflection at its front, absorbs 5.5. With only the radiative loss of a perfect absorber with that gap, a film's efficiency would be 8.9%.", "The remaining notes are on the crystal's structure and ground state.", "Another structure of this formula, one from the Materials Project in space group Ima2, lies 33 meV per atom below the crystal."]}, "run_times": {"this_property": ["HSE06 single point with band energies (18 atoms, 64 k-points, bands at 2 k-points): 42 s on 16 vCPUs (AMD EPYC).", "r²SCAN single point with independent-particle optics, 2 runs (18 atoms, 64 k-points): 40 s (1 k-point for the optics, 45 empty bands) and 21 min (81 empty bands) on 4 vCPUs.", "Together these used 96 vCPU-minutes."]}}